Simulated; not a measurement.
{"formula": "Cs2NaGdCl6", "space_group": "Fm-3m", "property": "electric field gradients and quadrupole couplings", "method": {"name": "r²SCAN+rVV10", "program": "dft", "known_error": "In our tests on 74 crystals, none a known magnet or with a U, 83 quadrupole couplings lay typically 10% from the measured ones, but small ones can be far off, and in four salts with nearly degenerate d orbitals Fe's Mössbauer splittings were mostly 1.6 to 3 times too large."}, "notes": ["The gradients are for atoms at rest. Vzz is the tensor's principal value of largest size. A coupling is the size of eQVzz/h, for the isotope's tabulated quadrupole moment Q (Stone, IAEA, INDC(NDS)-0833, 2021).", "Spin–orbit coupling is left out, which can move the gradients at and beside Gd. In our tests it moved some heavy elements' by next to nothing, and Bi's in Bi₂Se₃ by over half.", "The gradients are those of the magnetic state, whose order, uneven filling of the orbitals or slight distortion can give a site a gradient or an asymmetry that the structure's symmetry forbids. Where it makes a site's atoms differ, the largest is given. An NQR line leaves out the hyperfine field of that order, which would split it.", "The remaining notes are on the crystal's structure and ground state.", "The gap of a halide in r²SCAN+rVV10 is typically 25 to 35% too narrow, by our tests.", "r²SCAN+rVV10 can choose the wrong magnetic order, or give one to a crystal that really has none."], "caution": "The crystal's structure or ground state is in some doubt; see the notes after the results.", "structure": {"cell": {"a": 10.692}, "sites": [["Cs", "8c", 0.25, 0.25, 0.25], ["Na", "4a", 0, 0, 0], ["Gd", "4b", 0.5, 0.5, 0.5], ["Cl", "24e", 0.2525, 0, 0]], "relaxed_in": "r²SCAN+rVV10", "starting_structure": "a calculated one from the Materials Project"}, "values": {"sites": {"Cs": {"Vzz_1e21_V_per_m2": 0.0}, "Na": {"Vzz_1e21_V_per_m2": 0.0}, "Gd": {"Vzz_1e21_V_per_m2": 0.0}, "Cl": {"Vzz_1e21_V_per_m2": 2.73, "asymmetry": 0.0, "Vzz_axis": "along ⟨100⟩ (along its bonds to Gd and Na)", "isotope": "35Cl", "quadrupole_coupling_size_MHz": 5.39, "highest_NQR_line_MHz": 2.69}}}, "ground_state": {"method": "r²SCAN+rVV10", "program": "dft", "energy_above_hull_meV_per_atom": 0, "magnetic_order": "ferromagnetic", "kind_of_order_is_decided_in_this_method": false}, "notes_on_the_results": {"notes": ["Among the atoms of Cl, Vzz lies along 3 different directions.", "By Löwdin's projections, Cl's p orbital along the axis of Vzz holds 1.81 electrons, and the two across it 1.85 each on average. These counts move charge from anions to cations, so they compare only between sites with like neighbours, and to about 0.03 electron. In our tests an imbalance of under 0.2 electron followed the gradient poorly.", "The remaining notes are on the crystal's structure and ground state.", "The magnetic order is undecided, since the lowest states are too close to rank with confidence. The spins lie 7.6 Å or more apart and hardly couple, so they would be paramagnetic at all but the lowest temperatures."]}, "run_times": {"this_property": ["r²SCAN+rVV10 single point with electric field gradients (10 atoms, 128 k-points, spin-polarised): 67 s on 4 vCPUs (Intel Xeon).", "r²SCAN+rVV10 single point (10 atoms, 128 k-points, spin-polarised): 73 s on 4 vCPUs (Intel Xeon).", "Together these used 9.3 vCPU-minutes."]}}